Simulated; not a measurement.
{"material": "amorphous SiO₂/largely crystalline HfO₂ with an oxide layer of 75% Pb and 25% Ce", "family": "dipole layers between amorphous silica and largely crystalline hafnia", "design": {"dopant": "Pb", "codopant": "Ce", "share": 25}, "added_cations_1e14_per_cm2": {"Ce": 1.81, "Pb": 5.44}, "method": "Learned potentials made this structure. NEP89 quenched the two films, and PET-MAD relaxed them, and then, with every mass set to 25 u, melted the middle of the stack at 5000 K, held it at 3200 K for 4.5 ps, cooled it to 1400 K in 9 ps and then to 100 K, and relaxed it. r²SCAN at 500 eV (PAW, Γ point, dipole correction) then relaxed it for up to 12 steps, towards 0.12 eV/Å. Atoms tagged 0 stayed where the potentials put them, and those tagged 2 moved as one body. The undoped stacks' and crystalline oxides' values were calculated beforehand in the DFT code, with the same PAW files. A threshold shift is the vacuum step of a blank, which is the same stack with a layer of HfO₂, less this stack's.", "check_against_measurements": "This method missed its check: for six elements, differences between mean shifts were 0.32 V off, where 0.25 was allowed and predicting no change gives 0.44. That supports a large change's direction, and not its size. The other quantities are unchecked. No measured shift was compared for Ce. No measured shift was compared for Pb.", "limits": "There is no silicon channel, gate metal or fixed charge, and the layer was put at the interface by hand. The potentials have no explicit long-range electrostatics. PET-MAD's energies favour large dipoles more than r²SCAN's do, so it probably exaggerates differences between layers. The slab's free faces can set its gap. The melt's height is fixed by an assumed volume for each oxide, which the added thickness mostly repeats.", "note": "This is one small glass. Its step scatters from glass to glass by 0.6 to 1.2 V, depending on the layer, so only the mean of many is a prediction. A state's shares are as the DFT code divides it among the atoms, and another division would give other shares.", "zero_of_the_shifts": "The blank only adds HfO₂ to HfO₂, which should shift nothing, yet its vacuum step lies 0.26 ± 0.05 V from that of the stack with no layer, for an unknown cause. So the zero of these shifts is unsure by about that much, and those from the blank were mostly more negative than the measured ones.", "threshold_shift_of_all_cells_V": {"mean": -0.707, "standard_error": 0.065, "cells": 122, "mean_from_the_stack_with_no_layer": -0.448}, "r2SCAN": {"vacuum_step_hafnia_less_silica_eV": -1.476, "slab_gap_eV": 1.294, "highest_filled_state_shares": {"O": 0.73, "Si": 0.02, "Hf": 0.02, "Pb": 0.22, "Ce": 0.02}, "lowest_empty_state_shares": {"O": 0.04, "Si": 0.0, "Hf": 0.0, "Pb": 0.0, "Ce": 0.95}, "threshold_shift_V": -0.909, "largest_force_left_eV_per_angstrom": 0.102, "dopants": {"Ce": {"effective_coordination_number": 5.52, "oxygen_bond_angstrom": 2.263, "share_of_its_oxygens_on_Si": 0.5, "share_of_its_oxygens_on_Hf": 0.42}, "Pb": {"effective_coordination_number": 3.65, "oxygen_bond_angstrom": 2.383, "share_of_its_oxygens_on_Si": 0.37, "share_of_its_oxygens_on_Hf": 0.58}}, "Si_O_Si_bridges": 44, "oxygens_on_one_Si": 8, "O_O_bonds": 0}, "structure_from_the_learned_potentials": {"cell_angstrom": [10.5, 10.5, 30.0], "elements": "O Si Si Si O O O Si O O O Si Si O Si O Si Si Si O Si O O Si O O O Si Si O O O O O Si O O Si O O Si O O O O Si O O Si O O O O Si O Si O O O Si Si O O Si O O O O O O O O Hf O O Hf O O O O Hf O O Hf Hf O Hf O O O Hf O Hf O O O O O Hf O Hf O O O Hf O O Hf O O Hf Hf O O Hf O O O O Hf Hf O O O O Hf O Hf O O Hf O O O Hf O O O Hf O Hf O O Hf Pb O Pb O O O Pb O O Pb O O Ce O Pb Ce Pb O", "tags": "111000111110010001101110010110011100010110000011001010110000011100100001212122111212211222111112212121112212111121222211221111222212112222221121111111111111111111", "positions_angstrom": [[3.853, 3.045, 12.662], [4.188, 4.252, 11.646], [6.345, 7.475, 9.395], [1.159, 3.825, 6.208], [6.919, 7.622, 6.224], [6.469, 1.469, 6.445], [10.246, 4.184, 10.185], [9.887, 4.355, 11.766], [7.028, 2.423, 13.633], [2.32, 6.439, 14.101], [8.001, 9.757, 11.068], [8.874, 3.632, 6.534], [10.361, 4.846, 8.709], [8.386, 8.412, 13.417], [3.841, 4.795, 6.012], [1.033, 4.197, 7.795], [7.846, 0.888, 7.123], [8.25, 0.643, 10.234], [1.89, 6.115, 12.579], [4.77, 3.497, 5.613], [6.955, 5.648, 11.914], [9.597, 2.969, 12.592], [1.381, 7.484, 11.821], [8.081, 8.376, 7.108], [1.217, 0.791, 8.445], [8.472, 5.117, 11.906], [1.856, 8.238, 7.626], [7.581, 7.329, 14.385], [0.5, 10.472, 9.632], [8.982, 2.022, 6.827], [10.392, 9.069, 9.078], [5.77, 4.566, 11.861], [5.547, 8.678, 10.055], [6.748, 6.407, 13.337], [2.26, 1.358, 7.342], [3.602, 4.779, 7.611], [3.718, 9.927, 8.836], [8.268, 2.033, 12.689], [2.317, 4.683, 5.42], [7.625, 1.827, 11.179], [4.38, 9.739, 10.329], [7.567, 8.204, 8.667], [1.594, 2.268, 6.194], [10.159, 4.002, 5.582], [4.715, 6.122, 5.69], [6.066, 3.047, 6.496], [3.213, 5.521, 11.853], [4.776, 0.63, 11.033], [0.318, 7.854, 8.101], [0.245, 6.421, 8.875], [9.832, 0.934, 10.168], [8.157, 9.908, 6.567], [1.94, 9.456, 13.487], [4.162, 3.597, 8.554], [0.621, 5.089, 12.496], [7.855, 9.757, 12.7], [7.372, 3.883, 5.972], [3.384, 2.216, 8.155], [7.768, 0.681, 8.708], [3.17, 9.232, 7.459], [5.41, 7.195, 6.7], [4.006, 3.857, 10.099], [6.831, 6.534, 10.587], [1.987, 9.004, 11.953], [5.585, 6.609, 8.215], [2.811, 0.039, 6.566], [1.366, 10.092, 10.928], [9.612, 7.793, 6.98], [8.996, 4.578, 7.856], [4.389, 8.449, 6.768], [5.712, 3.369, 8.068], [3.528, 8.902, 11.451], [4.222, 0.053, 24.152], [1.946, 3.631, 18.911], [5.695, 0.054, 22.767], [3.17, 0.195, 20.508], [2.93, 8.811, 24.524], [8.215, 7.053, 22.572], [7.441, 4.187, 18.645], [6.997, 8.785, 20.92], [0.761, 1.816, 18.726], [8.218, 3.554, 22.574], [4.3, 8.942, 20.589], [4.222, 3.554, 24.154], [6.806, 5.307, 23.058], [10.135, 0.362, 19.605], [0.521, 5.302, 19.267], [5.69, 7.055, 22.764], [0.123, 1.804, 24.575], [0.123, 8.805, 24.577], [3.326, 0.085, 16.836], [9.714, 7.084, 18.771], [8.319, 3.673, 20.396], [7.556, 1.792, 20.778], [4.345, 1.761, 20.361], [2.969, 0.055, 22.566], [5.37, 8.803, 24.58], [4.496, 3.976, 18.546], [9.474, 3.554, 24.155], [8.716, 6.711, 15.372], [1.556, 5.308, 23.053], [1.846, 5.314, 20.906], [9.541, 5.403, 20.687], [7.455, 9.928, 18.697], [1.56, 1.806, 23.051], [0.438, 7.057, 22.762], [6.532, 7.95, 15.467], [6.81, 1.804, 23.06], [4.579, 7.058, 18.882], [1.793, 1.791, 20.827], [5.729, 8.736, 19.229], [8.408, 7.047, 20.433], [5.694, 3.555, 22.767], [6.996, 5.349, 20.904], [1.559, 8.806, 23.05], [0.443, 0.056, 22.761], [0.121, 5.306, 24.577], [5.368, 5.305, 24.58], [10.397, 9.212, 17.349], [3.349, 3.515, 20.384], [9.472, 7.055, 24.154], [8.22, 0.048, 22.574], [2.113, 1.742, 16.992], [10.044, 3.269, 19.534], [4.9, 10.161, 18.019], [8.393, 10.444, 20.457], [2.967, 3.556, 22.57], [9.477, 0.052, 24.153], [8.181, 5.307, 24.528], [8.183, 1.806, 24.529], [0.553, 8.807, 19.257], [2.927, 5.31, 24.524], [1.81, 8.82, 20.939], [4.464, 0.582, 15.227], [6.808, 8.805, 23.057], [2.963, 7.064, 22.568], [0.442, 3.557, 22.762], [2.931, 1.807, 24.523], [4.219, 7.056, 24.152], [5.371, 1.804, 24.58], [3.158, 7.05, 20.455], [0.378, 4.893, 17.275], [8.181, 8.804, 24.53], [5.738, 5.36, 19.204], [4.45, 8.495, 14.366], [9.565, 8.702, 20.687], [10.211, 0.478, 15.63], [6.318, 10.002, 13.133], [2.109, 10.39, 18.773], [9.824, 1.947, 17.229], [6.789, 0.998, 17.122], [7.08, 7.146, 18.794], [8.171, 10.121, 16.057], [1.029, 7.979, 15.009], [2.826, 8.864, 16.123], [4.372, 5.301, 20.737], [8.471, 8.228, 17.055], [1.736, 7.063, 19.02], [8.963, 4.068, 16.643], [5.114, 1.359, 13.082], [2.699, 3.973, 16.801], [8.794, 0.54, 13.175]]}, "structure_after_r2SCAN": {"cell_angstrom": [10.5, 10.5, 30.0], "elements": "O Si Si Si O O O Si O O O Si Si O Si O Si Si Si O Si O O Si O O O Si Si O O O O O Si O O Si O O Si O O O O Si O O Si O O O O Si O Si O O O Si Si O O Si O O O O O O O O Hf O O Hf O O O O Hf O O Hf Hf O Hf O O O Hf O Hf O O O O O Hf O Hf O O O Hf O O Hf O O Hf Hf O O Hf O O O O Hf Hf O O O O Hf O Hf O O Hf O O O Hf O O O Hf O Hf O O Hf Pb O Pb O O O Pb O O Pb O O Ce O Pb Ce Pb O", "tags": "111000111110010001101110010110011100010110000011001010110000011100100001212122111212211222111112212121112212111121222211221111222212112222221121111111111111111111", "positions_angstrom": [[3.858, 3.12, 12.646], [4.222, 4.311, 11.628], [6.355, 7.451, 9.394], [1.159, 3.825, 6.208], [6.919, 7.622, 6.224], [6.469, 1.469, 6.445], [10.28, 4.195, 10.182], [9.987, 4.414, 11.757], [7.303, 2.49, 13.669], [2.448, 6.483, 14.043], [8.008, 9.801, 10.974], [8.874, 3.632, 6.534], [10.361, 4.846, 8.709], [8.489, 8.434, 13.233], [3.841, 4.795, 6.012], [1.033, 4.197, 7.795], [7.846, 0.888, 7.123], [8.271, 0.706, 10.207], [1.993, 6.216, 12.527], [4.77, 3.497, 5.613], [7.018, 5.633, 11.901], [9.795, 3.0, 12.556], [1.532, 7.568, 11.739], [8.081, 8.376, 7.108], [1.217, 0.791, 8.445], [8.536, 5.103, 11.947], [1.856, 8.238, 7.626], [7.682, 7.422, 14.256], [0.487, 10.484, 9.621], [8.982, 2.022, 6.827], [10.392, 9.069, 9.078], [5.834, 4.526, 11.879], [5.482, 8.573, 10.11], [6.801, 6.445, 13.298], [2.26, 1.358, 7.342], [3.602, 4.779, 7.611], [3.718, 9.927, 8.836], [8.465, 2.074, 12.65], [2.317, 4.683, 5.42], [7.691, 1.908, 11.186], [4.445, 9.789, 10.298], [7.567, 8.204, 8.667], [1.594, 2.268, 6.194], [10.159, 4.002, 5.582], [4.715, 6.122, 5.69], [6.066, 3.047, 6.496], [3.308, 5.621, 11.776], [5.026, 0.695, 10.815], [0.318, 7.854, 8.101], [0.245, 6.421, 8.875], [9.845, 0.994, 10.129], [8.157, 9.908, 6.567], [1.787, 9.496, 13.52], [4.162, 3.597, 8.554], [0.71, 5.195, 12.449], [7.974, 9.818, 12.602], [7.372, 3.883, 5.972], [3.384, 2.216, 8.155], [7.768, 0.681, 8.708], [3.17, 9.232, 7.459], [5.41, 7.195, 6.7], [4.046, 3.866, 10.099], [6.885, 6.481, 10.552], [1.992, 9.119, 11.985], [5.585, 6.609, 8.215], [2.811, 0.039, 6.566], [1.338, 10.15, 10.933], [9.612, 7.793, 6.98], [8.996, 4.578, 7.856], [4.389, 8.449, 6.768], [5.712, 3.369, 8.068], [3.574, 9.22, 11.573], [4.558, 0.622, 23.693], [2.26, 4.166, 18.436], [6.03, 0.623, 22.308], [3.512, 0.776, 20.073], [3.265, 9.38, 24.065], [8.55, 7.622, 22.114], [7.767, 4.76, 18.179], [7.316, 9.361, 20.464], [1.046, 2.354, 18.265], [8.554, 4.122, 22.115], [4.628, 9.513, 20.13], [4.558, 4.123, 23.696], [7.142, 5.876, 22.599], [10.479, 0.91, 19.223], [0.851, 5.838, 18.806], [6.025, 7.624, 22.306], [0.459, 2.372, 24.116], [0.458, 9.374, 24.118], [3.579, 0.498, 16.482], [10.044, 7.666, 18.318], [8.636, 4.237, 19.931], [7.883, 2.356, 20.314], [4.681, 2.336, 19.92], [3.305, 0.624, 22.107], [5.706, 9.372, 24.121], [4.812, 4.537, 18.101], [9.81, 4.122, 23.696], [8.842, 6.851, 15.227], [1.892, 5.877, 22.594], [2.176, 5.864, 20.432], [9.872, 5.959, 20.212], [7.818, 10.471, 18.238], [1.895, 2.375, 22.592], [0.774, 7.626, 22.303], [6.714, 8.202, 15.297], [7.145, 2.373, 22.601], [4.907, 7.626, 18.432], [2.132, 2.359, 20.376], [6.049, 9.308, 18.773], [8.733, 7.602, 19.991], [6.03, 4.124, 22.309], [7.326, 5.909, 20.443], [1.894, 9.375, 22.591], [0.779, 0.625, 22.302], [0.456, 5.874, 24.118], [5.703, 5.874, 24.122], [10.741, 9.826, 16.932], [3.668, 4.08, 19.916], [9.808, 7.624, 23.695], [8.556, 0.617, 22.115], [2.379, 2.203, 16.53], [10.349, 3.83, 19.049], [5.227, 10.73, 17.571], [8.716, 11.006, 20.015], [3.303, 4.125, 22.112], [9.813, 0.621, 23.695], [8.516, 5.876, 24.069], [8.519, 2.375, 24.07], [0.875, 9.382, 18.849], [3.263, 5.879, 24.065], [2.143, 9.37, 20.489], [4.55, 0.785, 14.724], [7.143, 9.374, 22.599], [3.298, 7.633, 22.109], [0.777, 4.126, 22.303], [3.266, 2.376, 24.064], [4.555, 7.625, 23.694], [5.706, 2.373, 24.121], [3.486, 7.614, 19.99], [0.693, 5.43, 16.804], [8.516, 9.373, 24.072], [6.053, 5.921, 18.743], [4.665, 8.778, 14.202], [9.879, 9.255, 20.253], [10.655, 0.93, 15.184], [6.471, 10.152, 13.076], [2.425, 10.932, 18.362], [10.079, 2.351, 16.835], [7.307, 1.567, 16.638], [7.411, 7.718, 18.358], [8.483, 10.502, 15.593], [1.315, 7.991, 15.209], [3.112, 9.191, 15.996], [4.704, 5.866, 20.285], [8.788, 8.731, 16.667], [2.059, 7.617, 18.557], [9.252, 4.565, 16.172], [5.356, 1.568, 12.806], [3.012, 4.446, 16.298], [9.0, 0.558, 12.984]]}, "run_times": ["melt and quench of 2 cells with the learned potential PET-MAD, 64 runs (162 atoms): 2,190 to 7,304 s each on 4 vCPUs (AMD EPYC, Intel Xeon).", "r²SCAN relaxation, 128 runs (162 atoms): 320 to 14,587 s each on 16 vCPUs (AMD EPYC, Intel Xeon).", "HSE06 single point, 3 runs (162 atoms): 591 to 923 s each on 16 vCPUs (AMD EPYC)."]}